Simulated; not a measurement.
{"formula": "Sc6Hf2Zr", "space_group": "P-6m2", "property": "orbital make-up of the electronic states", "method": {"name": "r²SCAN, with Löwdin's projections of the states", "program": "our DFT code", "known_error": "In our tests on 61 crystals, our DFT code and VASP agreed within 0.05 eV on a centre and 1 point on a share nine times in ten, but another choice of orbitals often changes a share by 10 to 60% of itself, and typically moves a centre by 0.1 eV, or by 0.3 for an early metal's d and 0.7 for a metal's p."}, "notes": ["Our DFT code projects the states on free atoms' orbitals, made orthogonal by Löwdin's method, and our own script averages over energy, so counts and shares are approximate.", "A shell's centre is the mean energy of the middle 80% of its filled states, over all its element's atoms, and its marks are the means around their 10% and 90% points. Its count includes its share of the bonds, so a formally empty shell has one too.", "Energies are from the Fermi level, and states are counted down to −17 eV. A shell may have gaps between its marks, so its centre is a mean and needn't be a level. Weight in a distant band can pull a mark far out, and the centre too.", "Densities of states are of both spins, and are converged to about 5%, except beside narrow peaks and in dips. Those at the Fermi level are averaged over about 0.1 eV, so beside a steep edge they take in its tail.", "The rest of the states lies in shells that aren't named, such as most elements' outer s, or in no orbital, as between the atoms. Most metals' empty p shells aren't projected on, so their neighbours' counts and shares take in part of that weight.", "The d shell of Sc is wide enough to take in part of the neighbours' states, so its weight in the filled states and at the Fermi level can be too high.", "These states are calculated without spin–orbit coupling, which would split Hf 5d."], "caution": "The crystal's structure or ground state is in some doubt; see the notes after the results.", "structure": {"cell": {"a": 3.256, "c": 23.701}, "sites": [["Sc", "2g", 0, 0, 0.2238], ["Sc", "2g", 0, 0, 0.4352], ["Sc", "2h", "1/3", "2/3", 0.1087], ["Hf", "2h", "1/3", "2/3", 0.3308], ["Zr", "1a", 0, 0, 0]], "relaxed_in": "r²SCAN", "starting_structure": "a calculated one from the Alexandria database"}, "values": {"filled_shells": {"Sc 3d": {"electrons_per_atom": 1.8, "centre_eV": -0.91, "lower_mark_eV": -2.2, "upper_mark_eV": -0.2}, "Hf 5d": {"electrons_per_atom": 3.1, "centre_eV": -1.26, "lower_mark_eV": -2.6, "upper_mark_eV": -0.3}, "Zr 4d": {"electrons_per_atom": 3.2, "centre_eV": -1.18, "lower_mark_eV": -2.3, "upper_mark_eV": -0.2}}, "states_at_the_fermi_level_per_eV_per_atom": 0.95, "mean_states_per_eV_per_atom_in_ranges_from_the_fermi_level": {"−1.5 to 0 eV": 1.25, "−0.3 to 0 eV": 1.24, "0 to 0.3 eV": 0.86, "0 to 1.5 eV": 1.34}, "shares_at_the_fermi_level_percent": {"Sc 3d": 52, "Hf 5d": 20, "Zr 4d": 13, "the rest": 14}, "states_at_the_fermi_level_per_eV_per_atom_of_its_element": {"Sc 3d": 0.75, "Hf 5d": 0.88, "Zr 4d": 1.14}}, "ground_state": {"method": "r²SCAN", "program": "our DFT code", "energy_above_hull_meV_per_atom": 46, "magnetic_order": "ferromagnetic", "kind_of_order_is_decided_in_this_method": false}, "notes_on_the_results": {"notes": ["Within 1.5 eV of the Fermi level the density of states, per eV and atom and averaged over about 0.1 eV, is highest (2.05) at +1.35 eV. Within 1.5 eV of the Fermi level it is lowest (0.85) at +0.25 eV.", "The remaining notes are on the crystal's structure and ground state.", "The magnetic order is undecided, since the lowest states are too close to rank with confidence. DFT often gives a metal weak moments that the real one lacks, so this one's may not be real."]}, "run_times": {"this_property": ["Our DFT code, r²SCAN single point with density of states (9 atoms, 507 k-points, 1,587-point k-mesh for the density of states, spin-polarised): 57 s on 16 vCPUs (AMD EPYC)."]}}